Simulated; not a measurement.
{"material": "amorphous SiO₂/largely crystalline HfO₂ with an oxide layer of 50% Ge and 50% La, at 3.6×10¹⁴ cations/cm²", "family": "thinner and thicker dipole layers between amorphous silica and largely crystalline hafnia", "design": {"dopant": "La", "codopant": "Ge", "share": 50, "cations": 4}, "added_cations_1e14_per_cm2": {"Ge": 1.81, "La": 1.81}, "method": "Learned potentials made this structure. NEP89 quenched the two films, and PET-MAD relaxed them, and then, with every mass set to 25 u, melted the middle of the stack at 5000 K, held it at 3200 K for 4.5 ps, cooled it to 1400 K in 9 ps and then to 100 K, and relaxed it. r²SCAN at 500 eV (PAW, Γ point, dipole correction) then relaxed it for up to 12 steps, towards 0.12 eV/Å. Atoms tagged 0 stayed where the potentials put them, and those tagged 2 moved as one body. The undoped stacks' and crystalline oxides' values were calculated beforehand in the DFT code, with the same PAW files. A threshold shift is the vacuum step of a blank, which is the same stack with a layer of HfO₂, less this stack's. The blank's layer has as many cations as this one. What HSE06 adds to the blank is taken from a blank with eight. No cell was tested for whether bonds still join the silica to the hafnia.", "check_against_measurements": "At this dose the method failed its check. With La, Al and Y, mean shifts from the blank were 0.165 V off, where predicting no shift gives 0.166, though the three came out in the measured order. From the stack with no layer, which wasn't the check's zero, they were 0.05 V off. The measured values were interpolated or scaled from other doses, and the other elements and quantities are unchecked at this one. No measured shift was compared for Ge. Measured with La alone, in other stacks: −55 mV for each 10¹⁴/cm² (Suarez-Segovia et al., IEEE Electron Device Letters), and −0.35 V from a cap of unknown dose (Sato et al., VLSI Symposium 2008).", "limits": "There is no silicon channel, gate metal or fixed charge, and the layer was put at the interface by hand. The potentials have no explicit long-range electrostatics. PET-MAD's energies favour large dipoles more than r²SCAN's do, so it probably exaggerates differences between layers. The slab's free faces can set its gap. The melt's height is fixed by an assumed volume for each oxide, which the added thickness mostly repeats.", "note": "This is one small glass. Its step scatters from glass to glass by 0.6 to 1.2 V, depending on the layer, so only the mean of many is a prediction. A state's shares are as the DFT code divides it among the atoms, and another division would give other shares.", "zero_of_the_shifts": "The blank only adds HfO₂ to HfO₂, which should shift nothing, yet its vacuum step lies 0.21 ± 0.05 V from that of the stack with no layer, for an unknown cause. So the zero of these shifts is unsure by about that much, and those from the blank were mostly more negative than the measured ones.", "threshold_shift_of_all_cells_V": {"mean": -0.225, "standard_error": 0.069, "cells": 127, "mean_from_the_stack_with_no_layer": -0.007}, "left_out_of_the_mean_because": "the gap was under 0.2 eV", "r2SCAN": {"vacuum_step_hafnia_less_silica_eV": -0.934, "slab_gap_eV": 0.009, "highest_filled_state_shares": {"O": 0.72, "Si": 0.02, "Hf": 0.02, "Ge": 0.24, "La": 0.0}, "lowest_empty_state_shares": {"O": 0.78, "Si": 0.01, "Hf": 0.03, "Ge": 0.17, "La": 0.01}, "threshold_shift_V": -0.255, "largest_force_left_eV_per_angstrom": 0.1, "dopants": {"Ge": {"effective_coordination_number": 3.29, "oxygen_bond_angstrom": 1.786, "share_of_its_oxygens_on_Si": 0.43, "share_of_its_oxygens_on_Hf": 0.43}, "La": {"effective_coordination_number": 3.91, "oxygen_bond_angstrom": 2.254, "share_of_its_oxygens_on_Si": 0.71, "share_of_its_oxygens_on_Hf": 0.14}}, "Si_O_Si_bridges": 40, "oxygens_on_one_Si": 16, "O_O_bonds": 0}, "structure_from_the_learned_potentials": {"cell_angstrom": [10.5, 10.5, 28.0], "elements": "O O Si O O O O O O O Si O O O Si Si O O Si Si O O Si Si O O Si O Si Si O Si Si Si Si Si O Si Si O Si O Si O O O O O Si O O O O O O Si O O O O O O O Si O O Si O O O O O O Hf Hf Hf O O O Hf O O O O O Hf O O O Hf Hf Hf O O O Hf O O O O O Hf O O O O O O O Hf O O O O Hf O Hf O O Hf Hf O O O Hf O O O O O Hf O Hf Hf Hf Hf O Hf O O O Hf O Hf Ge O La Ge O O O O O O La", "tags": "10100010110100101111011010000011100011111111101011110000100000100001011122112221211122111112122221211212212122121111121221112222222111121112222111111111111", "positions_angstrom": [[8.595, 8.849, 10.12], [10.096, 2.97, 6.188], [1.501, 9.845, 11.38], [10.276, 7.886, 8.311], [8.275, 9.634, 7.668], [0.673, 5.413, 7.43], [7.821, 3.368, 10.386], [6.567, 9.819, 5.523], [1.176, 6.44, 9.889], [3.806, 1.755, 11.147], [7.968, 6.648, 6.537], [5.968, 3.422, 15.5], [10.433, 0.871, 7.733], [6.603, 4.826, 8.529], [6.835, 4.586, 14.718], [10.237, 1.318, 6.178], [3.772, 4.495, 12.782], [7.201, 2.456, 17.48], [0.486, 2.012, 12.483], [0.523, 8.964, 13.883], [8.426, 7.992, 5.681], [1.754, 5.89, 12.457], [5.054, 5.286, 12.21], [3.906, 7.888, 8.087], [4.704, 6.855, 11.803], [9.047, 0.356, 5.554], [1.273, 0.52, 8.564], [5.052, 3.951, 6.708], [8.095, 9.594, 6.055], [8.754, 8.41, 8.62], [5.491, 4.46, 10.89], [4.284, 8.364, 11.208], [3.195, 2.536, 9.914], [2.573, 0.771, 6.024], [4.541, 2.48, 7.158], [5.128, 10.182, 6.188], [0.39, 9.039, 12.258], [2.367, 4.404, 11.962], [8.255, 8.694, 14.94], [8.378, 4.129, 14.498], [6.901, 4.686, 10.1], [5.485, 9.297, 11.714], [1.756, 6.25, 14.136], [2.693, 4.04, 10.411], [0.623, 7.408, 14.232], [2.347, 10.496, 7.459], [10.429, 1.902, 14.038], [4.578, 6.407, 7.938], [9.445, 3.438, 10.25], [10.162, 4.644, 11.011], [7.59, 5.98, 10.696], [9.984, 2.165, 11.172], [7.896, 7.128, 8.106], [5.435, 1.147, 6.87], [3.135, 2.264, 6.362], [9.962, 4.317, 7.15], [1.458, 3.281, 12.613], [4.354, 2.448, 8.765], [2.32, 7.533, 7.848], [6.473, 6.124, 6.18], [8.878, 5.3, 6.427], [1.109, 0.936, 5.343], [4.203, 8.35, 9.598], [0.96, 6.769, 8.324], [9.624, 3.639, 8.597], [4.681, 8.892, 7.074], [5.628, 5.337, 7.331], [1.851, 1.887, 9.23], [3.78, 10.468, 5.264], [9.626, 9.596, 14.528], [3.037, 6.82, 14.913], [1.167, 9.955, 9.795], [5.534, 5.697, 20.725], [6.789, 2.195, 22.306], [8.967, 2.239, 18.245], [6.836, 1.111, 15.642], [8.257, 5.699, 20.912], [5.535, 2.195, 20.724], [5.497, 0.446, 22.681], [10.103, 3.998, 15.4], [5.495, 7.452, 22.681], [0.492, 9.669, 17.295], [4.638, 0.724, 14.756], [9.553, 7.384, 18.988], [0.242, 3.947, 22.673], [9.373, 7.447, 21.2], [2.874, 9.024, 11.693], [8.644, 8.088, 16.415], [10.364, 2.445, 16.723], [5.308, 9.251, 18.486], [0.15, 0.575, 15.771], [6.791, 9.194, 22.306], [5.415, 7.729, 17.032], [3.009, 2.198, 20.921], [5.537, 9.192, 20.723], [9.371, 3.947, 21.198], [0.243, 0.446, 22.674], [6.812, 5.234, 18.375], [8.259, 9.196, 20.913], [3.879, 7.883, 19.05], [1.509, 9.992, 14.634], [4.121, 7.45, 21.211], [8.226, 7.562, 13.846], [7.938, 7.445, 22.73], [2.683, 3.947, 22.733], [4.161, 5.208, 17.024], [5.495, 3.949, 22.682], [2.673, 1.568, 16.707], [7.936, 3.947, 22.725], [1.534, 9.196, 22.306], [1.487, 0.669, 19.085], [0.241, 7.447, 22.674], [7.083, 1.62, 13.801], [3.911, 0.176, 19.131], [3.471, 6.97, 16.9], [1.216, 4.891, 14.791], [2.516, 2.324, 18.636], [0.285, 5.691, 20.717], [9.797, 5.278, 16.835], [1.535, 5.695, 22.305], [6.79, 5.697, 22.306], [1.693, 7.049, 17.945], [4.27, 3.303, 18.896], [1.557, 4.012, 18.508], [9.372, 0.448, 21.2], [3.007, 9.2, 20.921], [2.682, 0.448, 22.736], [3.007, 5.699, 20.919], [0.282, 2.195, 20.719], [7.938, 0.446, 22.728], [4.123, 0.448, 21.212], [9.106, 0.448, 19.122], [9.187, 9.181, 18.131], [2.144, 9.385, 18.756], [7.186, 6.836, 17.346], [4.123, 3.95, 21.209], [8.726, 0.494, 16.53], [5.607, 3.962, 17.556], [5.452, 0.335, 17.101], [0.284, 9.192, 20.719], [8.255, 2.196, 20.912], [1.536, 2.197, 22.305], [2.681, 7.447, 22.734], [0.336, 5.59, 18.521], [3.854, 0.356, 16.244], [7.218, 8.694, 18.489], [5.341, 1.029, 12.576], [10.426, 6.406, 11.203], [1.465, 0.783, 12.092], [3.267, 9.32, 16.956], [6.993, 9.664, 14.979], [6.825, 5.843, 15.719], [9.414, 3.961, 19.116], [6.212, 5.159, 13.316], [7.491, 7.884, 11.786]]}, "structure_after_r2SCAN": {"cell_angstrom": [10.5, 10.5, 28.0], "elements": "O O Si O O O O O O O Si O O O Si Si O O Si Si O O Si Si O O Si O Si Si O Si Si Si Si Si O Si Si O Si O Si O O O O O Si O O O O O O Si O O O O O O O Si O O Si O O O O O O Hf Hf Hf O O O Hf O O O O O Hf O O O Hf Hf Hf O O O Hf O O O O O Hf O O O O O O O Hf O O O O Hf O Hf O O Hf Hf O O O Hf O O O O O Hf O Hf Hf Hf Hf O Hf O O O Hf O Hf Ge O La Ge O O O O O O La", "tags": "10100010110100101111011010000011100011111111101011110000100000100001011122112221211122111112122221211212212122121111121221112222222111121112222111111111111", "positions_angstrom": [[8.592, 8.81, 10.137], [10.096, 2.97, 6.188], [1.352, 9.772, 11.355], [10.276, 7.886, 8.311], [8.275, 9.634, 7.668], [0.673, 5.413, 7.43], [7.76, 3.372, 10.373], [6.567, 9.819, 5.523], [1.182, 6.459, 9.903], [3.66, 1.823, 11.16], [7.968, 6.648, 6.537], [5.653, 3.357, 15.328], [10.433, 0.871, 7.733], [6.603, 4.826, 8.529], [6.606, 4.543, 14.692], [10.237, 1.318, 6.178], [3.634, 4.537, 12.751], [6.893, 2.429, 17.354], [0.378, 1.961, 12.44], [0.274, 8.874, 13.825], [8.426, 7.992, 5.681], [1.555, 5.838, 12.376], [4.927, 5.324, 12.193], [3.906, 7.888, 8.087], [4.571, 6.871, 11.754], [9.047, 0.356, 5.554], [1.273, 0.52, 8.564], [5.052, 3.951, 6.708], [8.095, 9.594, 6.055], [8.754, 8.41, 8.62], [5.441, 4.5, 10.899], [4.141, 8.371, 11.192], [3.15, 2.564, 9.864], [2.573, 0.771, 6.024], [4.541, 2.48, 7.158], [5.128, 10.182, 6.188], [0.219, 8.907, 12.175], [2.279, 4.341, 11.899], [7.987, 8.652, 14.846], [8.131, 4.098, 14.399], [6.857, 4.705, 10.108], [5.327, 9.323, 11.695], [1.512, 6.188, 14.103], [2.624, 4.082, 10.338], [0.336, 7.302, 14.146], [2.347, 10.496, 7.459], [10.274, 1.886, 13.969], [4.578, 6.407, 7.938], [9.371, 3.41, 10.213], [10.096, 4.603, 11.042], [7.592, 5.978, 10.71], [9.908, 2.135, 11.108], [7.896, 7.128, 8.106], [5.435, 1.147, 6.87], [3.135, 2.264, 6.362], [9.962, 4.317, 7.15], [1.391, 3.202, 12.526], [4.354, 2.448, 8.765], [2.32, 7.533, 7.848], [6.473, 6.124, 6.18], [8.878, 5.3, 6.427], [1.109, 0.936, 5.343], [4.149, 8.39, 9.588], [0.96, 6.769, 8.324], [9.624, 3.639, 8.597], [4.681, 8.892, 7.074], [5.628, 5.337, 7.331], [1.814, 1.902, 9.208], [3.78, 10.468, 5.264], [9.386, 9.535, 14.44], [2.778, 6.799, 14.84], [1.104, 9.936, 9.767], [4.976, 5.7, 20.553], [6.231, 2.198, 22.134], [8.668, 2.234, 18.136], [6.618, 1.03, 15.664], [7.699, 5.702, 20.74], [4.976, 2.199, 20.552], [4.939, 0.45, 22.509], [9.861, 3.91, 15.273], [4.937, 7.455, 22.509], [0.138, 9.565, 17.181], [4.101, 0.576, 14.408], [8.872, 7.283, 18.767], [-0.316, 3.951, 22.501], [8.815, 7.451, 21.028], [2.707, 8.932, 11.677], [8.285, 8.046, 16.319], [10.083, 2.405, 16.638], [4.853, 9.273, 18.293], [-0.022, 0.54, 15.707], [6.233, 9.197, 22.134], [5.073, 7.602, 17.03], [2.451, 2.202, 20.749], [4.979, 9.196, 20.551], [8.813, 3.951, 21.026], [-0.315, 0.45, 22.502], [6.321, 5.225, 18.427], [7.701, 9.2, 20.741], [3.414, 7.888, 18.902], [1.287, 9.876, 14.564], [3.563, 7.454, 21.039], [7.987, 7.505, 13.759], [7.38, 7.449, 22.558], [2.125, 3.951, 22.561], [3.745, 5.105, 16.905], [4.937, 3.953, 22.51], [2.079, 1.314, 16.445], [7.378, 3.951, 22.553], [0.976, 9.2, 22.134], [1.007, 0.652, 18.938], [-0.317, 7.451, 22.502], [6.932, 1.603, 13.864], [3.426, 0.205, 18.937], [3.118, 6.906, 16.867], [0.999, 4.798, 14.673], [2.1, 2.21, 18.42], [-0.273, 5.695, 20.545], [9.54, 5.204, 16.665], [0.977, 5.698, 22.133], [6.232, 5.701, 22.134], [1.274, 7.012, 17.854], [3.902, 3.172, 18.622], [1.188, 3.948, 18.441], [8.814, 0.452, 21.028], [2.448, 9.203, 20.749], [2.124, 0.451, 22.564], [2.449, 5.702, 20.747], [-0.276, 2.199, 20.547], [7.38, 0.449, 22.556], [3.565, 0.452, 21.04], [8.659, 0.447, 18.987], [8.79, 9.204, 18.001], [1.718, 9.346, 18.588], [6.907, 6.816, 17.444], [3.565, 3.953, 21.037], [8.474, 0.453, 16.439], [5.301, 3.964, 17.37], [4.966, 0.337, 16.829], [-0.274, 9.196, 20.547], [7.697, 2.2, 20.74], [0.978, 2.2, 22.133], [2.123, 7.451, 22.562], [-0.052, 5.523, 18.401], [3.386, 0.214, 15.912], [6.79, 8.879, 18.264], [5.227, 1.04, 12.52], [10.506, 6.303, 11.208], [1.295, 0.682, 12.101], [2.938, 9.215, 16.812], [6.722, 9.631, 14.843], [6.576, 5.621, 15.893], [8.957, 4.001, 18.948], [6.023, 5.278, 13.351], [7.28, 7.915, 11.724]]}, "run_times": ["melt and quench of 2 cells with the learned potential PET-MAD, 64 runs (155 atoms): 2,180 to 5,433 s each on 4 vCPUs (AMD EPYC, Intel Xeon).", "r²SCAN relaxation, 128 runs (155 atoms): 104 to 811 s each on 16 vCPUs (AMD EPYC, Intel Xeon).", "HSE06 single point, 4 runs (155 atoms): 494 to 588 s each on 16 vCPUs (AMD EPYC)."]}